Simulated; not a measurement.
{"formula": "Sr2SiO4", "space_group": "P2_1/c", "property": "point defect", "of": {"defect": "Li on Sr's site", "site": ["Sr", "4e", 0.3135, 0.1579, 0.0767]}, "method": {"name": "r²SCAN supercell at one k-point, searched from several starting structures in PBEsol, corrected for its size, and set against HSE06's band edges, with the energies of the states that are stable or nearly so from a larger supercell of 252 atoms", "program": "VASP 6.6.1, with our DFT code for the band edges and the permittivity, and pydefect 0.10.1 for the correction", "known_error": "Twenty-four acceptors' levels were 0.26 eV from measured ones on average, and mostly too deep, and localised holes were up to 0.8 eV too deep; formation energies were 0.5 eV off for Schottky and Frenkel pairs, nearly all in halides, and a like calculation of neutral oxygen vacancies was 0.8 eV off; those tests had no larger supercell, with which 21 acceptors' error fell from 0.22 to 0.16 eV."}, "notes": ["Only the nearest neighbours are listed, so longer bonds may be left out. An element's sites are numbered in the order in which the structure lists them. HSE06 often makes so wide a gap too narrow, by a few tenths of an eV or, in the widest, by over 2 eV, so levels may lie further from one edge or both than is given, and one just inside the true gap may be missed. The edges' error also passes into the formation energies of charged states, and of those with a shallow or localised carrier.", "The remaining notes are on the crystal's structure and ground state.", "The gap in r²SCAN is typically 20 to 30% too narrow, by our tests."], "structure": {"cell": {"a": 5.672, "b": 7.089, "c": 11.007, "beta": 117.84}, "sites": [["Sr", "4e", 0.0296, 0.0004, 0.3026], ["Sr", "4e", 0.3135, 0.1579, 0.0767], ["Si", "4e", 0.3394, 0.7212, 0.0812], ["O", "4e", 0.155, 0.6773, 0.6411], ["O", "4e", 0.2428, 0.6817, 0.4291], ["O", "4e", 0.2908, 0.0042, 0.5699], ["O", "4e", 0.3459, 0.2307, 0.8222]], "relaxed_in": "r²SCAN", "starting_structure": "a calculated one from the Materials Project"}, "values": {"host_band_gap_eV": 6.34, "stable_charges": [0, -1], "further_charges_may_be_stable": true, "transition_levels": [{"charges": "0/-1", "above_valence_band_eV": 1.46, "below_conduction_band_eV": 4.88, "kind": "hole localised at the defect"}], "formation_energy_with_fermi_level_at_valence_band_top_eV": {"+1": 1.43, "0": 1.42, "-1": 2.88}, "formation_energy_with_fermi_level_in_mid_gap_eV": -0.29, "growth_for_these_energies": {"favours_the_defect": "most", "chemical_potentials_from_elements_at_0_K_eV": {"Li": -2.86, "Sr": -5.62}, "in_equilibrium_with": ["O₂ gas at 1000 K and 1 bar", "solid SrSiO₃ from the Materials Project", "solid Li₂SrSiO₄ from the Materials Project"]}, "unpaired_electrons": {"0": 1, "-1": 0}, "capture_of_a_carrier": {"charge_before": 0, "captures": "electron", "zero_phonon_line_eV": 4.87, "relaxation_energy_eV": 1.48, "mean_phonon_energy_meV": 62, "huang_rhys_factor": 24.0, "classical_barrier_to_nonradiative_capture_eV": 1.95, "emission_peak_if_radiative_eV": 3.4, "emission_width_at_300_K_eV": 0.78}}, "ground_state": {"method": "r²SCAN", "program": "our DFT code", "energy_above_hull_meV_per_atom": 0, "magnetic_order": "none"}, "notes_on_the_results": {"notes": ["Charges from +1 to −1 were calculated, in a supercell of 112 atoms whose images lie 12.1 Å apart. There, at one mean-value k-point, away from Γ, VASP relaxed 82 defect structures with PBEsol, and then, with r²SCAN, the best at each charge that the defect held. A relaxation stops, often at its first step in the second functional, once it is predicted to gain under 4 meV more in the first or 8 meV in the second, and that gain is counted. One that runs out of steps may have up to 50 meV left. The size correction (after Kumagai and Oba) uses a static permittivity of 9.8 to 14.8 by axis. Each of two sites of Sr had its own search through the charges. The numbers here are for the site Sr2, on which the defect costs least in r²SCAN, to within 0.05 eV, at a charge of 0.", "Aligned by the mean electrostatic potential, HSE06's valence-band top lies 0.79 eV below r²SCAN's, and its conduction-band bottom 0.13 eV above r²SCAN's, whose gap is 5.41 eV with the supercell's settings. Unless it is said below, a deep level stays put while those edges move, so its depth changes by that edge's shift.", "With r²SCAN, VASP also relaxed the states that are stable or nearly so in a larger supercell, of 252 atoms whose images lie 15.3 Å apart, and corrected them likewise. That changed their energies by +0.01 eV at +1, +0.04 eV at 0 with the hole trapped and +0.01 eV at −1. The results include those changes, while the structures, the relaxation that follows a capture and any other state's energy are the first cell's. Counting from the valence-band top, the first cell alone gave (0/−1) at 1.49 eV.", "At the level (0/−1) the hole is localised on a pair of O that were 2.95 Å apart. Its energy is taken from the orbital that it empties, in the distorted cell with that orbital filled, since r²SCAN would spread it out, and moves with the valence-band top from r²SCAN to HSE06. It isn't known whether the defect can turn positive, since no starting structure put a second hole into the first one's distortion.", "At a charge of −1, it has 4 O at 1.83 to 2.65 Å, where Sr had 6 O at 2.40 to 2.83 Å (of which 3 O are now 3.92 to 3.99 Å away), and lies 1.3 Å off the site. At a charge of 0 the defect has the localised hole. It is shared by two O, which close from 2.95 to 2.43 Å and hold 59% and 26% of its orbital.", "At a charge of +1 it or the atoms near it can rearrange, but the best such structure that was found misses being stable by 0.01 eV where it comes nearest: it has 4 O at 2.06 to 2.18 Å, where Sr had 6 O at 2.40 to 2.83 Å (of which 3 O are now 2.97 to 4.18 Å away), and lies 1.1 Å off the site, and 2 O atoms have moved 0.7 to 0.8 Å off their sites, and two O have formed a bond of 1.54 Å.", "At a charge of 0 the defect can capture an electron from the conduction-band bottom, which frees 4.87 eV. The atoms then move, by 3.5 amu^½ Å in mass-weighted distance, and give 1.48 eV to phonons, so the emission peaks at 3.40 eV. Of that relaxation, 0.39 eV is the correction for the cell's size, mostly for the ions' polarisation beyond it. The motion and its forces are only those within the cell. By the forces that set off that motion, the phonons' mean energy is 62 meV, and so the Huang–Rhys factor is 24. That makes the band 0.71 eV wide at half its height in the cold, and 0.78 eV at 300 K. The two states' parabolas cross 1.9 eV up, which is the classical barrier to capture without light. Any error in HSE06's gap passes into these energies. Stiff modes rule the phonons' mean energy, so the Huang–Rhys factor is a lower bound. In our tests in GaN, this method's emission peaks were 0.15 to 0.9 eV too low.", "The levels on the other site are only for information, and are from r²SCAN's energies in the first supercell, counted from HSE06's valence-band top. On Sr1 it costs 0.63 eV more in mid-gap, and has (+3/+1) at 0.19 eV; (+1/0) at 0.79 eV; (0/−1) at 1.07 eV.", "By this method a hole also traps itself in the perfect crystal, by 1.06 eV, so no more than the rest of its depth binds it to the defect.", "O₂ is taken as no richer than at 1000 K and 1 bar, and all else is at 0 K. With the Fermi level less than 3.46 eV below the conduction-band bottom its energy is below zero, so it would form until it had pushed the Fermi level back."]}, "run_times": {"this_property": ["Our DFT code, r²SCAN single point (28 atoms, 24 k-points): 17 s on 4 vCPUs (AMD EPYC).", "Our DFT code, HSE06 single point with band energies (28 atoms, 18 k-points, bands at 6 k-points): 2.5 min on 16 vCPUs (AMD EPYC).", "Our DFT code, r²SCAN single point with band energies (28 atoms, 48 k-points, bands at 4 k-points): 12 s on 16 vCPUs (AMD EPYC).", "Our DFT code, r²SCAN DFPT Γ-point phonons, permittivity and Born charges with their ground state (28 atoms, 24 k-points, further k-points of its own for the field's response): 69 s on 16 vCPUs (AMD EPYC).", "pydefect, finite-size charge corrections, 93 runs: 2 to 5 s each on 4 vCPUs, summing to 3.7 min.", "Its runs, timed or not, include those on the perfect crystal, and any on an element, but not those behind its hull of competing phases."]}}